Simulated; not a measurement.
{"formula": "SnWO4", "space_group": "Pnna", "property": "core-level binding energy in X-ray photoemission", "of": {"line": "Sn 3d5/2"}, "method": {"name": "HSE06 without the valence electrons' spin–orbit coupling, with a core electron taken out of one atom in a supercell of 96 atoms, and the valence electrons relaxed (ΔSCF)", "program": "dft", "known_error": "In our tests without moments, this calculation in HSE06 put 15 measured lines of elements past Ti too low by 0.4 to 2.8 eV, so only differences between one element's crystals should be set against measurements."}, "notes": ["The hole leaves the supercell charged. The DFT code adds 0.29 eV for its periodic images, with the electrons' permittivity of 5.9 to 7.2 that it gives in r²SCAN.", "Counted from the valence band's top, an energy tells as much of that top as of the atom's charge, and a spectrum that is counted from the Fermi level would lie higher.", "The energies are the calculation's own, with no measured line to set their scale. In the supercell, the DFT code's search for a lower state of the electrons was off. Satellites, vibrations and surfaces are left out.", "The remaining notes are on the crystal's structure and ground state.", "The gap in r²SCAN is typically 20 to 30% too narrow, by our tests."], "structure": {"cell": {"a": 5.629, "b": 11.713, "c": 5.018}, "sites": [["Sn", "4c", 0.25, 0, 0.2132], ["W", "4d", 0.6616, 0.25, 0.25], ["O", "8e", 0.0965, 0.1049, 0.8988], ["O", "8e", 0.1311, 0.7036, 0.999]], "relaxed_in": "r²SCAN", "starting_structure": "a measured one from the Crystallography Open Database"}, "values": {"binding_energy_from_the_valence_band_top_eV": 482.19, "counted_from": "the valence band's top"}, "ground_state": {"method": "r²SCAN", "program": "dft", "energy_above_hull_meV_per_atom": 2, "magnetic_order": "none"}, "notes_on_the_results": {"notes": ["The same calculation in plain r²SCAN gives 484.94 eV. Part of that difference is the core's own, and alike in all of the element's crystals."]}, "run_times": {"this_property": ["HSE06 single point (24 atoms, 24 k-points): 25 s on 16 vCPUs (AMD EPYC).", "r²SCAN DFPT permittivity and Born charges with their ground state (24 atoms, 60 k-points, further k-points of its own for the field's response): 4.4 min on 16 vCPUs (AMD EPYC).", "pydefect, image-charge correction: 2 s on 4 vCPUs (AMD EPYC).", "HSE06 ΔSCF core-level binding energy from a ground state and a spin-polarised core-hole run (96 atoms, 6 k-points): 52 min on 32 vCPUs (Intel Xeon).", "r²SCAN single point (24 atoms, 24 k-points): 6 s on 4 vCPUs (AMD EPYC).", "r²SCAN ΔSCF core-level binding energy from a ground state and a spin-polarised core-hole run (96 atoms, 6 k-points): 2.2 min on 16 vCPUs (AMD EPYC).", "Together these used 29 vCPU-hours."]}}